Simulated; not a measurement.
{"formula": "CaFeSiO4·H2O", "space_group": "Cc", "property": "relaxed structure and formation energy", "method": {"name": "r²SCAN+U (U = 2.5 eV on Fe)", "program": "dft", "known_error": "On oxides and halides with a U in our tests, it missed measured formation enthalpies by 0.03 eV per atom and volumes by 1% on average. Its competing phases and elements may have used any of our builds. Put on one zero, their energies agreed within 0.13 meV per atom in nine of ten, but about one magnetic run in fifty ended in another state."}, "notes": ["A learned potential took the relaxation's first steps, and DFT finished it. No distortion of lower symmetry was looked for, except any that an order of spins or orbitals brings, so the crystal may be unstable against one.", "The hull is built from a list of measured and predicted phases of these elements, in the same method. Most of those were relaxed by a learned potential and then loosely by DFT, which in a few left the potential's cell as it was.", "The energies of the metals with a U, and of O₂, F₂ and Cl₂, each have a shift that is fitted to measured formation enthalpies.", "The formation energy leaves out zero-point energy, which matters with so much hydrogen.", "A label such as H1 counts that element's sites, in the structure's order.", "Our list of phases has no other structure of this formula, so none was compared.", "In our tests on oxides, the gap in r²SCAN with a U missed measured ones by 0.5 eV on average, and was about as often too wide as too narrow.", "r²SCAN+U can choose the wrong magnetic order, or give one to a crystal that really has none."], "caution": "Some of these results are doubtful; see the notes after them.", "values": {"formation_energy_eV_per_atom": -2.306, "energy_above_hull_meV_per_atom": 3, "band_gap_eV": 2.68, "gap_is_direct": false, "least_direct_gap_eV": 2.71, "density_g_per_cm3": 3.14, "volume_Å3_per_atom": 10.9, "magnetic_order": "antiferromagnetic", "kind_of_order_is_decided_in_this_method": true, "net_moment_μB_per_formula_unit": 0.0, "dimensions_of_bonding": 3, "is_polar": true, "nearest_neighbours_Å": {"H–O": 0.99, "Si–O": 1.62, "Fe–O": 2.0, "Ca–O": 2.33}, "neighbours": {"Ca": "7 O at 2.33 to 2.64 Å", "Fe": "4 O at 2.00 to 2.03 Å [FeO₄, with angles of 90 to 132°]", "H1": "1 O at 0.99 Å, facing 1 O at 1.80 Å (O–H···O 171°)", "H2": "1 O at 1.01 Å, facing 1 O at 1.66 Å (O–H···O 175°)", "Si": "4 O (1 at 1.62, 2 at 1.63 and 1 at 1.66 Å) [SiO₄ tetrahedron, angles 106 to 113°]", "O1": "1 Si at 1.62 Å and 2 Ca at 2.34 and 2.35 Å", "O2": "1 Si at 1.66 Å, 2 Fe at 2.01 and 2.02 Å and 1 Ca at 2.64 Å", "O3": "2 H at 0.99 and 1.01 Å (106° apart) and 2 Ca at 2.43 and 2.48 Å (Ca–O–Ca 93°)", "O4 and O5": "1 Si at 1.63 Å, 1 Fe at 2.00 to 2.03 Å (Si–O–Fe 122 to 124°) and 1 Ca at 2.33 to 2.40 Å"}, "shortest_distances_of_other_pairs_Å": {"Ca–Si": 3.11, "Fe–Si": 3.13, "Fe–Fe": 3.26, "Ca–Fe": 3.4, "Ca–Ca": 3.57}, "lowest_mixture_of_other_formulas": [{"formula": "Ca2Si2O5(OH)2·H2O", "space_group": "Fdd2", "share_of_atoms": 0.4, "formation_energy_eV_per_atom": -2.516, "structure_is_from": "the Materials Project"}, {"formula": "Ca3Fe2Si3O12", "space_group": "Ia-3d", "share_of_atoms": 0.333, "formation_energy_eV_per_atom": -2.969, "structure_is_from": "the Materials Project"}, {"formula": "Fe(OH)2", "space_group": "P-3m1", "share_of_atoms": 0.25, "formation_energy_eV_per_atom": -1.252, "structure_is_from": "the Materials Project"}, {"formula": "Fe", "share_of_atoms": 0.017}], "energy_above_that_mixture_meV_per_atom": 3}, "structure": {"cell": {"a": 5.096, "b": 16.234, "c": 5.416, "beta": 103.36}, "sites": [["Ca", "4a", 0, 0.0716, 0], ["Fe", "4a", 0.1519, 0.2495, 0.353], ["H", "4a", 0.2987, 0.081, 0.5786], ["H", "4a", 0.4731, 0.0125, 0.7531], ["Si", "4a", 0.1671, 0.3659, 0.8769], ["O", "4a", 0.2556, 0.4574, 0.8085], ["O", "4a", 0.2941, 0.3019, 0.6952], ["O", "4a", 0.2936, 0.0413, 0.7154], ["O", "4a", 0.2919, 0.3414, 0.172], ["O", "4a", 0.3386, 0.1416, 0.3114]], "relaxed_in": "r²SCAN+U (U = 2.5 eV on Fe)", "before_relaxation": {"source": "a calculated one from the Open Quantum Materials Database", "space_group": "Cc", "cell": {"a": 5.059, "b": 15.975, "c": 5.406, "beta": 102.95}, "sites": [["Ca", "4a", 0, 0.0713, 0], ["Fe", "4a", 0.139, 0.2511, 0.348], ["H", "4a", 0.29, 0.0837, 0.5738], ["H", "4a", 0.4732, 0.0136, 0.7519], ["Si", "4a", 0.1592, 0.3672, 0.8762], ["O", "4a", 0.2449, 0.4605, 0.8023], ["O", "4a", 0.2829, 0.3019, 0.6907], ["O", "4a", 0.2883, 0.0434, 0.716], ["O", "4a", 0.2923, 0.3421, 0.1706], ["O", "4a", 0.3279, 0.1408, 0.3168]]}}, "notes_on_the_results": {"notes": ["Through its 7 O, Ca shares edges with 2 Ca, 2 Fe and 1 Si, and corners with 3 Si. Through its 4 O, Fe shares edges with 2 Ca, and corners with 2 Fe (Fe–O–Fe 108°) and 4 Si. Through its 4 O, Si shares an edge with 1 Ca, and corners with 3 Ca and 4 Fe.", "The formation energy is relative to fcc Ca, Fe's fitted energy, H₂ molecules, diamond Si and O₂'s fitted energy.", "The lowest calculated mixture of competing phases rests on the fitted energy of Fe, with which that metal's compounds are usually off by 0.1 eV for each of its atoms, and seldom by over 0.3. Alloys and other metal-rich compounds of Fe are left out in r²SCAN+U, and one of them might lower the mixture.", "Occupations of the d shells' natural orbitals, out of 1 for each spin, with U = 2.5 eV on Fe: Fe, majority 1.00 × 2, 0.99 × 3 and minority 0.99, 0.09 × 2, 0.05 × 2.", "The electrons with a U may settle in several states, and this is the lowest that a search found in this cell.", "The band gap is indirect, from the zone-boundary point k = (0.5, 0.5, 0) to Γ. The least direct gap lies at Γ. Here k is in the reciprocal axes of the conventional cell."]}, "run_times": {"relaxation_and_ground_state": ["The learned potential PET-OMat, first guess at the structure, which DFT may not use (20 atoms): 17 s on 4 vCPUs (Intel Xeon).", "r²SCAN+U single point, 8 runs (20 atoms): from 13 s (36 k-points, light settings) to 65 s (48 k-points, spin-polarised) on 4 vCPUs (Intel Xeon), summing to 5.4 min.", "r²SCAN+U single point, 12 runs (spin-polarised): from 9 s (20 atoms, 36 k-points, light settings) to 82 s (20 atoms, 216 k-points) on 16 vCPUs (Intel Xeon), summing to 5.2 min.", "r²SCAN+U search for the lowest filling of the orbitals, 2 runs (20 atoms, 12 k-points, spin-polarised, light settings): 40 s to 1.7 min each on 4 vCPUs (Intel Xeon).", "r²SCAN+U relaxation, 2 runs (20 atoms, 48 k-points, spin-polarised): 24 s (7 steps) and 33 s (6 steps) on 16 vCPUs (Intel Xeon).", "r²SCAN+U single point with band energies, 2 runs (20 atoms, 216 k-points, spin-polarised): 52 s (bands at 154 k-points) and 56 s (bands at 51 k-points) on 16 vCPUs.", "Together these used 2.6 vCPU-hours."]}}